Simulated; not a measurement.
{"formula": "La3Fe2Cu2Si4", "space_group": "Immm", "property": "Bader charges", "method": {"name": "r²SCAN, with Bader's analysis of the density", "program": "our DFT code", "known_error": "In our tests on over 100 crystals, our DFT code's and VASP's mean charges of an element differed by 0.01 e in the median, and by about 0.3 e at most, in perchlorates, where our DFT code's match a calculation with all the electrons."}, "notes": ["A Bader charge is not an oxidation state: in a salt it's usually smaller, and in an alloy it also counts how the atoms share the space.", "Our own script averages the atoms' charges, and gives any maximum of the density on a bond between two like atoms of a non-metal or metalloid to those atoms.", "Electrons between the atoms, as in an electride, count as an atom's unless the density has a maximum there.", "The remaining notes are on the crystal's structure and ground state.", "r²SCAN puts the magnetic metals Cr, Fe and Co too low in energy beside many of their compounds, so one that has been made can seem unstable, most of all where that element is among its competing phases.", "r²SCAN can give a metal moments that are too large, or that the real one lacks, and can choose the wrong order."], "caution": "The crystal's structure or ground state is in some doubt; see the notes after the results.", "values": {"mean_charges_e": {"La": 1.49, "Fe": -0.03, "Cu": -0.57, "Si": -0.82}, "mean_basin_volumes_Å3": {"La": 21.8, "Fe": 14.2, "Cu": 18.1, "Si": 20.9}}, "structure": {"cell": {"a": 4.172, "b": 4.264, "c": 24.002}, "sites": [["La", "2a", 0, 0, 0], ["La", "4j", 0.5, 0, 0.1501], ["Fe", "4i", 0, 0, 0.2486], ["Cu", "4j", 0.5, 0, 0.4026], ["Si", "4i", 0, 0, 0.4494], ["Si", "4j", 0.5, 0, 0.3008]], "relaxed_in": "r²SCAN", "starting_structure": "a calculated one from the Open Quantum Materials Database"}, "ground_state": {"method": "r²SCAN", "program": "our DFT code", "energy_above_hull_meV_per_atom": 49, "magnetic_order": "antiferromagnetic"}, "notes_on_the_results": {"notes": ["The remaining notes are on the crystal's structure and ground state.", "In its magnetic order, a distortion strains the crystal by up to 0.6%, which is averaged out in the structure that is given."]}, "run_times": {"this_property": ["Our DFT code, r²SCAN single point with Bader charges (22 atoms, 192 k-points, spin-polarised): 2.5 min on 16 vCPUs (AMD EPYC)."]}}